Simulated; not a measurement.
{"formula": "SnSb3(PO4)4", "space_group": "Pm", "property": "relaxed structure and formation energy", "method": {"name": "r²SCAN", "program": "dft", "known_error": "On oxides and halides in our tests, it missed measured formation enthalpies by 0.07 eV per atom and volumes by 1% on average. Its competing phases and elements may have used any of our builds. Put on one zero, their energies agreed within 0.13 meV per atom in nine of ten, but about one magnetic run in fifty ended in another state."}, "notes": ["The values with spin–orbit coupling rest on a further run, with no atom moved and the spins started along c. All the others leave it out.", "A label such as Sb1 counts that element's sites, in the structure's order.", "Its gap is called direct or indirect in the zone of the magnetic cell, which is twice as large as the crystal's primitive cell and folds its bands.", "r²SCAN can choose the wrong magnetic order, or give one to a crystal that really has none."], "caution": "Some of these results are doubtful; see the notes after them.", "values": {"formation_energy_eV_per_atom": -1.998, "energy_above_hull_meV_per_atom": 55, "cohesive_energy_eV_per_atom": 4.91, "band_gap_eV": 1.2, "gap_is_direct": false, "least_direct_gap_eV": 1.23, "density_g_per_cm3": 4.32, "volume_Å3_per_atom": 13.83, "magnetic_order": "antiferromagnetic", "kind_of_order_is_decided_in_this_method": true, "net_moment_μB_per_formula_unit": 0.0, "formation_energy_with_spin_orbit_eV_per_atom": -1.991, "band_gap_with_spin_orbit_eV": 1.2, "dimensions_of_bonding": 3, "is_polar": true, "nearest_neighbours_Å": {"P–O": 1.53, "Sb–O": 1.99, "Sn–O": 2.02}, "neighbours": {"Sn": "6 O (4 at 2.02 to 2.17 and 2 at 2.81 Å)", "Sb1 and Sb3": "6 O (4 at 1.99 to 2.20 and 2 at 2.86 to 2.90 Å) [more O from 3.41 Å]", "Sb2": "4 O (1 at 2.00, 1 at 2.06 and 2 at 2.21 Å) [SbO₄, all to one side, with angles of 80, 97 and 150°]", "P1, P2, P3 and P4": "4 O at 1.53 to 1.56 Å", "O1, O3, O5, O6, O7 and O8": "1 P at 1.54 to 1.56 Å and 1 Sb at 1.99 to 2.07 Å (P–O–Sb 121 to 131°)", "O2, O4 and O10": "1 P at 1.53 to 1.54 Å and 1 Sn at 2.02 to 2.17 Å (P–O–Sn 124 to 134°)", "O9 and O11": "1 P at 1.53 Å and 2 Sb (1 at 2.20 and 1 at 2.86 to 2.90 Å)", "O12": "1 P at 1.54 Å, 1 Sb at 2.21 Å (P–O–Sb 129°) and 1 Sn at 2.81 Å"}, "shortest_distances_of_other_pairs_Å": {"Sb–P": 3.15}, "lowest_mixture_of_other_formulas": [{"formula": "SbPO4", "space_group": "P2_1/m", "share_of_atoms": 0.75, "formation_energy_eV_per_atom": -2.025, "structure_is_from": "the Materials Project"}, {"formula": "SnPO4", "space_group": "P2_1/c", "share_of_atoms": 0.25, "formation_energy_eV_per_atom": -2.134, "structure_is_by_analogy": true}], "energy_above_that_mixture_meV_per_atom": 55}, "structure": {"cell": {"a": 5.173, "b": 6.716, "c": 9.555, "beta": 90.83}, "sites": [["Sn", "1a", 0.0788, 0, -0.0376], ["Sb", "1a", 0.265, 0, 0.4538], ["Sb", "1b", 0.5799, 0.5, 0.1389], ["Sb", "1b", 0.7775, 0.5, 0.6346], ["P", "1a", 0.6165, 0, 0.1832], ["P", "1a", 0.7379, 0, 0.6801], ["P", "1b", 0.1343, 0.5, 0.9051], ["P", "1b", 0.2339, 0.5, 0.4069], ["O", "1a", 0.4453, 0, 0.6398], ["O", "1a", -0.0923, 0, 0.1516], ["O", "1a", 0.6044, 0, 0.3445], ["O", "1a", 0.7414, 0, 0.841], ["O", "1b", 0.1259, 0.5, 0.7435], ["O", "1b", 0.2364, 0.5, 0.2444], ["O", "1b", 0.9431, 0.5, 0.4456], ["O", "1b", 0.426, 0.5, 0.946], ["O", "2c", 0.3737, 0.317, 0.4651], ["O", "2c", -0.002, 0.3168, 0.9645], ["O", "2c", 0.8766, 0.1827, 0.6212], ["O", "2c", 0.476, 0.182, 0.1204]], "relaxed_in": "r²SCAN", "before_relaxation": {"source": "a calculated one from the Materials Project", "space_group": "Pm", "cell": {"a": 4.832, "b": 7.04, "c": 10.082, "beta": 91.05}, "sites": [["Sn", "1a", 0, 0, 0], ["Sb", "1a", 0.2961, 0, 0.4945], ["Sb", "1b", 0.5028, 0.5, 0.0905], ["Sb", "1b", 0.7946, 0.5, 0.5864], ["P", "1a", 0.5655, 0, 0.1937], ["P", "1a", 0.7379, 0, 0.6921], ["P", "1b", 0.0582, 0.5, 0.8928], ["P", "1b", 0.2208, 0.5, 0.3897], ["O", "1a", 0.0536, 0, 0.6764], ["O", "1a", 0.2447, 0, 0.1803], ["O", "1a", 0.6401, 0, 0.3416], ["O", "1a", 0.6733, 0, 0.841], ["O", "1b", 0.1328, 0.5, 0.7465], ["O", "1b", 0.1423, 0.5, 0.2426], ["O", "1b", 0.5394, 0.5, 0.4041], ["O", "1b", 0.7407, 0.5, 0.9075], ["O", "2c", 0.0856, 0.3297, 0.4696], ["O", "2c", 0.1983, 0.3284, 0.9716], ["O", "2c", 0.5915, 0.1703, 0.6154], ["O", "2c", 0.6961, 0.1724, 0.1165]]}}, "notes_on_the_results": {"notes": ["DFT reaches this structure both by itself and after a learned potential has taken the relaxation's first steps. No distortion of lower symmetry was looked for, except any that an order of spins or orbitals brings, so the crystal may be unstable against one.", "The hull is built from a list of measured and predicted phases of these elements, in the same method. Most of those were relaxed by a learned potential and then loosely by DFT, which in a few left the potential's cell as it was. Unlike the crystal, the competing phases and elements weren't searched for opposed orders of spins that no one atom holds, which could lower some of them.", "The crystal's relaxation moved far from the starting structure.", "Through its 6 O, Sn shares an edge with 1 P, and corners with 2 Sb and 4 P. Through their 6 O, Sb1 and Sb3 each share an edge with 1 P, and corners with 4 Sb (Sb–O–Sb 128°) and 4 P. Through its 4 O, Sb2 shares corners with 2 Sn and 4 P. Through its 4 O, each P shares edges with 0 to 1 Sn and 0 to 1 Sb, and corners with 0 to 2 Sn and 2 to 4 Sb.", "The formation energy is relative to grey Sn, rhombohedral Sb, black P (measured enthalpies usually start from red P or else from white P, which lies higher) and O₂ molecules.", "Each spin is spread over several atoms or lies between them. The spin density's absolute value adds up to 0.97 μB per formula unit, and the moments within atomic spheres, without their signs, to 0.36. The state that counts as parallel spins has a net moment of 1.00 μB per formula unit.", "Where a spin is spread over several atoms, as here, the gap in r²SCAN was typically about half of HSE06's in our tests."]}, "run_times": {"relaxation_and_ground_state": ["The learned potential PET-MAD, first guess at the structure, which DFT may not use (24 atoms): 29 s on 4 vCPUs (AMD EPYC).", "r²SCAN single point, 16 runs: from 7 s (24 atoms, 40 k-points, spin-polarised, light settings) to 61 s (24 atoms, 120 k-points, spin-polarised) on 16 vCPUs, summing to 4.3 min.", "r²SCAN single point, 2 runs (24 atoms): 24 s (36 k-points, light settings) and 49 s (30 k-points, spin-polarised) on 4 vCPUs (Intel Xeon).", "r²SCAN relaxation, 5 runs (24 atoms): from 11 s (36 k-points, spin-polarised, 2 steps) to 90 s (30 k-points, spin-polarised, 16 steps) on 16 vCPUs, summing to 2.6 min.", "r²SCAN single point, 28 runs (spin-polarised): from 17 s (24 atoms, 18 k-points, light settings) to 8.0 min (48 atoms, 60 k-points) on 4 vCPUs (Intel Xeon), summing to 52 min.", "r²SCAN single point with band energies, 2 runs (48 atoms, 60 k-points, spin-polarised): 1.8 min (bands at 42 k-points) and 2.8 min (bands at 57 k-points) on 16 vCPUs (Intel Xeon).", "r²SCAN single point with band energies (48 atoms, 12 k-points, bands at 10 k-points, spin-polarised): 1.9 min on 4 vCPUs (Intel Xeon).", "r²SCAN+SOC single point with band energies (48 atoms, 12 k-points, bands at 10 k-points): 7.3 min on 16 vCPUs (Intel Xeon).", "Together these used 8.7 vCPU-hours."]}}